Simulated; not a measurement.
{"formula": "Cd7ZnTe8", "space_group": "F-43m", "property": "Bader charges", "method": {"name": "r²SCAN+rVV10, with Bader's analysis of the density", "program": "our DFT code", "known_error": "In our tests on over 100 crystals, our DFT code's and VASP's mean charges of an element differed by 0.01 e in the median, and by about 0.3 e at most, in perchlorates, where our DFT code's match a calculation with all the electrons."}, "notes": ["A Bader charge is not an oxidation state: in a salt it's usually smaller, and in an alloy it also counts how the atoms share the space.", "Our own script averages the atoms' charges, and gives any maximum of the density on a bond between two like atoms of a non-metal or metalloid to those atoms.", "The values leave out spin–orbit coupling.", "The remaining notes are on the crystal's structure and ground state.", "Without spin–orbit coupling, a narrow gap in r²SCAN+rVV10 of a compound of Sb, Te, Hg or Tl can be too wide as well as too narrow.", "With spin–orbit coupling a gap in r²SCAN+rVV10 is usually too narrow, so it needn't be nearer the real one than the gap without."], "caution": "The crystal's structure or ground state is in some doubt; see the notes after the results.", "structure": {"cell": {"a": 12.924}, "sites": [["Cd", "4a", 0, 0, 0], ["Cd", "24g", 0.0015, 0.25, 0.25], ["Zn", "4b", 0.5, 0.5, 0.5], ["Te", "16e", 0.3804, 0.3804, 0.3804], ["Te", "16e", 0.8749, 0.8749, 0.8749]], "relaxed_in": "r²SCAN+rVV10", "starting_structure": "an ordered model of a disordered alloy, made by putting other elements into a structure from the Materials Project or the Crystallography Open Database and relaxing it with the learned potential PET-OMat"}, "values": {"mean_charges_e": {"Cd": 0.6, "Zn": 0.63, "Te": -0.61}, "mean_basin_volumes_Å3": {"Cd": 24.4, "Zn": 17.7, "Te": 43.9}}, "ground_state": {"method": "r²SCAN+rVV10", "program": "our DFT code", "energy_above_hull_meV_per_atom": 7, "magnetic_order": "none"}, "notes_on_the_results": {"notes": ["The remaining notes are on the crystal's structure and ground state.", "The ground state's band edges weren't searched for again with spin–orbit coupling, so its gap with that may be too wide."]}, "run_times": {"this_property": ["Our DFT code, r²SCAN+rVV10 single point with Bader charges (16 atoms, 4×4×4 k-mesh): 57 s on 4 vCPUs (Intel Xeon)."]}}